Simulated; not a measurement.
{"formula": "Zr4Fe5Al", "space_group": "P4/mmm", "property": "relaxed structure and formation energy", "method": {"name": "r²SCAN", "program": "dft", "known_error": "On magnetic metals in our tests, it missed measured formation enthalpies by 0.08 eV per atom and volumes by 2% on average. Its competing phases and elements may have used any of our builds. Put on one zero, their energies agreed within 0.13 meV per atom in nine of ten, but about one magnetic run in fifty ended in another state."}, "notes": ["The hull is built from a list of measured and predicted phases of these elements, in the same method. Most of those were relaxed by a learned potential and then loosely by DFT, which in a few left the potential's cell as it was.", "In our tests the cohesive energies of 22 transition metals missed by 0.4 eV per atom on average, and a compound carries its elements' errors in proportion.", "The states at the Fermi level are averaged over about 0.1 eV.", "A label such as Zr1 counts that element's sites, in the structure's order.", "The formation energy is relative to ω-Zr (lower in r²SCAN than its usual form), ferromagnetic bcc Fe and fcc Al.", "Our list of phases has no other structure of this formula, so none was compared.", "r²SCAN puts the magnetic metals Cr, Fe and Co too low in energy beside many of their compounds, so one that has been made can seem unstable, most of all where that element is among its competing phases. In our tests, the formation energies of CoSb, Co₂P, Zr₂Co, HfCo₂, FeGe, FeSi and Cr₃Si lay about 0.1 to 0.2 eV per atom above measured ones, but those of Pt's alloys with Cr or Fe (CrPt₃, FePt, FePt₃ and Fe₃Pt) lay about as far below.", "r²SCAN can give a metal moments that are too large, or that the real one lacks, and can choose the wrong order."], "structure": {"cell": {"a": 3.207, "c": 15.214}, "sites": [["Zr", "2g", 0, 0, 0.1033], ["Zr", "2g", 0, 0, 0.3096], ["Fe", "1c", 0.5, 0.5, 0], ["Fe", "2h", 0.5, 0.5, 0.2081], ["Fe", "2h", 0.5, 0.5, 0.422], ["Al", "1b", 0, 0, 0.5]], "relaxed_in": "r²SCAN", "before_relaxation": {"source": "a guess, made by putting other elements into a known structure and scaling its cell", "space_group": "P4/mmm", "cell": {"a": 3.105, "c": 15.431}, "sites": [["Zr", "2g", 0, 0, 0.102], ["Zr", "2g", 0, 0, 0.3056], ["Fe", "1c", 0.5, 0.5, 0], ["Fe", "2h", 0.5, 0.5, 0.2009], ["Fe", "2h", 0.5, 0.5, 0.4014], ["Al", "1b", 0, 0, 0.5]]}}, "values": {"formation_energy_eV_per_atom": -0.066, "energy_above_hull_meV_per_atom": 203, "cohesive_energy_eV_per_atom": 5.03, "band_gap_eV": 0.0, "states_at_fermi_level_per_eV_per_atom": 0.35, "unenhanced_sommerfeld_coefficient_mJ_per_K2_per_mol_of_atoms": 0.82, "density_g_per_cm3": 7.12, "volume_Å3_per_atom": 15.65, "magnetic_order": "ferrimagnetic", "kind_of_order_is_decided_in_this_method": true, "net_moment_μB_per_formula_unit": 2.55, "dimensions_of_bonding": 3, "is_polar": false, "nearest_neighbours_Å": {"Fe–Fe": 2.37, "Fe–Al": 2.56, "Zr–Fe": 2.74}, "neighbours": {"Zr1": "8 Fe (4 at 2.76 and 4 at 2.77 Å) and 6 Zr (2 at 3.14 and 4 at 3.21 Å)", "Zr2": "8 Fe (4 at 2.74 and 4 at 2.84 Å), 1 Al at 2.90 Å and 5 Zr (1 at 3.14 and 4 at 3.21 Å)", "Fe1": "8 Zr at 2.76 Å and 6 Fe (2 at 3.17 and 4 at 3.21 Å)", "Fe2": "8 Zr (4 at 2.74 and 4 at 2.77 Å) and 6 Fe (1 at 3.17, 4 at 3.21 and 1 at 3.26 Å)", "Fe3": "6 Fe (1 at 2.37, 4 at 3.21 and 1 at 3.26 Å), 4 Al at 2.56 Å and 4 Zr at 2.84 Å", "Al": "8 Fe at 2.56 Å and 2 Zr at 2.90 Å"}, "shortest_distances_of_other_pairs_Å": {"Al–Al": 3.21}, "lowest_mixture_of_other_formulas": [{"formula": "ZrFe2", "space_group": "Fd-3m", "share_of_atoms": 0.75, "formation_energy_eV_per_atom": -0.199, "structure_is_from": "the Materials Project"}, {"formula": "Zr4Al3", "space_group": "P6/mmm", "share_of_atoms": 0.21, "formation_energy_eV_per_atom": -0.512, "structure_is_from": "the Materials Project"}, {"formula": "Zr3Al", "space_group": "Pm-3m", "share_of_atoms": 0.04, "formation_energy_eV_per_atom": -0.309, "structure_is_from": "the Materials Project"}], "energy_above_that_mixture_meV_per_atom": 203}, "notes_on_the_results": {"notes": ["DFT reaches this structure both by itself and after a learned potential has taken the relaxation's first steps. No distortion of lower symmetry was looked for, except any that an order of spins or orbitals brings, so the crystal may be unstable against one."]}, "run_times": {"relaxation_and_ground_state": ["The learned potential PET-OMat, first guess at the structure, which DFT may not use (10 atoms): 10 s on 4 vCPUs (AMD EPYC).", "r²SCAN single point, 5 runs (10 atoms, spin-polarised): from 17 s (64 k-points) to 80 s (288 k-points, light settings) on 4 vCPUs (AMD EPYC), summing to 3.6 min.", "r²SCAN single point, 3 runs (20 atoms, 144 k-points, spin-polarised, light settings): 16 s to 3.2 min each on 16 vCPUs (AMD EPYC), summing to 3.8 min.", "r²SCAN relaxation, 6 runs: from 12 s (10 atoms, 256 k-points, 7 steps) to 49 s (20 atoms, 120 k-points, spin-polarised, 7 steps) on 16 vCPUs, summing to 2.5 min.", "r²SCAN relaxation (10 atoms, 98 k-points, spin-polarised, 6 steps): 38 s on 4 vCPUs (AMD EPYC).", "r²SCAN single point, 19 runs (10 atoms, light settings): from 13 s (288 k-points) to 69 s (288 k-points, spin-polarised) on 4 vCPUs, summing to 8.8 min.", "r²SCAN single point, 25 runs (spin-polarised): from 13 s (10 atoms, 576 k-points) to 60 s (20 atoms, 144 k-points, light settings) on 16 vCPUs, summing to 10 min.", "r²SCAN single point with band energies (10 atoms, 576 k-points, bands at 145 k-points, spin-polarised): 21 s on 16 vCPUs (AMD EPYC).", "Together these used 5.4 vCPU-hours."]}}